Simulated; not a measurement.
{"formula": "Sr3Ag2Sc2O5S2", "space_group": "I4/mmm", "property": "relaxed structure and formation energy", "method": {"name": "r²SCAN", "program": "dft", "known_error": "On oxides and halides in our tests, it missed measured formation enthalpies by 0.07 eV per atom and volumes by 1% on average. Its competing phases and elements may have used one too. Put on one zero, their energies agreed within 0.13 meV per atom in nine of ten, but about one magnetic run in fifty ended in another state."}, "notes": ["A learned potential took the relaxation's first steps, and DFT finished it. No distortion of lower symmetry was looked for, except any that an order of spins or orbitals brings, so the crystal may be unstable against one.", "The hull is built from a list of measured and predicted phases of these elements, in the same method. Most of those were relaxed by a learned potential and then loosely by DFT, which in a few left the potential's cell as it was.", "In our tests the cohesive energies of 22 transition metals missed by 0.4 eV per atom on average, and a compound carries its elements' errors in proportion.", "A label such as Sr1 counts that element's sites, in the structure's order.", "Our list of phases has no other structure of this formula, so none was compared.", "r²SCAN puts Cu's and Ag's filled d levels too high, so such a compound's gap is typically 0.8 to 1.5 eV too narrow, and can close."], "values": {"formation_energy_eV_per_atom": -2.639, "energy_above_hull_meV_per_atom": 60, "cohesive_energy_eV_per_atom": 5.45, "band_gap_eV": 1.88, "gap_is_direct": true, "least_direct_gap_eV": 1.88, "density_g_per_cm3": 5.16, "volume_Å3_per_atom": 16.38, "magnetic_order": "none", "dimensions_of_bonding": 3, "is_polar": false, "nearest_neighbours_Å": {"Sc–O": 1.97, "Sr–O": 2.54, "Ag–S": 2.68}, "neighbours": {"Ag": "4 S at 2.68 Å and 4 Ag at 2.91 Å [AgS₄ tetrahedron, angles 100 to 114°]", "Sr1": "12 O (4 at 2.91 and 8 at 3.02 Å) [SrO₁₂ cuboctahedron]", "Sr2": "4 O at 2.54 Å and 4 S at 3.20 Å", "Sc": "5 O (1 at 1.97 and 4 at 2.07 Å) and 1 S at 3.09 Å", "O1": "2 Sc at 1.97 Å (180° apart) and 4 Sr at 2.91 Å", "O2": "2 Sc at 2.07 Å (166° apart) and 4 Sr (2 at 2.54 and 2 at 3.02 Å)", "S": "4 Ag at 2.68 Å, 1 Sc at 3.09 Å and 4 Sr at 3.20 Å"}, "shortest_distances_of_other_pairs_Å": {"Sr–Sc": 3.39, "Ag–Sr": 3.7, "Sr–Sr": 3.72, "Sc–Sc": 3.94}, "lowest_mixture_of_other_formulas": [{"formula": "SrSc2O4", "space_group": "Pnma", "share_of_atoms": 0.5, "formation_energy_eV_per_atom": -3.647, "structure_is_from": "the Materials Project"}, {"formula": "SrS", "space_group": "Fm-3m", "share_of_atoms": 0.25, "formation_energy_eV_per_atom": -2.464, "structure_is_from": "the Materials Project"}, {"formula": "Ag", "share_of_atoms": 0.143}, {"formula": "SrSO4", "space_group": "Pnma", "share_of_atoms": 0.107, "formation_energy_eV_per_atom": -2.422, "structure_is_from": "the Materials Project"}], "energy_above_that_mixture_meV_per_atom": 60}, "structure": {"cell": {"a": 4.109, "c": 27.168}, "sites": [["Ag", "4d", 0, 0.5, 0.25], ["Sr", "2a", 0, 0, 0], ["Sr", "4e", 0, 0, 0.1368], ["Sc", "4e", 0, 0, 0.4275], ["O", "2b", 0, 0, 0.5], ["O", "8g", 0, 0.5, 0.0816], ["S", "4e", 0, 0, 0.3136]], "relaxed_in": "r²SCAN", "before_relaxation": {"source": "a calculated one from the Open Quantum Materials Database", "space_group": "I4/mmm", "cell": {"a": 4.129, "c": 26.801}, "sites": [["Ag", "4d", 0, 0.5, 0.25], ["Sr", "2a", 0, 0, 0], ["Sr", "4e", 0, 0, 0.1384], ["Sc", "4e", 0, 0, 0.4262], ["O", "2b", 0, 0, 0.5], ["O", "8g", 0, 0.5, 0.0825], ["S", "4e", 0, 0, 0.3135]]}}, "notes_on_the_results": {"notes": ["Through its 4 S, Ag shares edges with 4 Ag and 4 Sr, and corners with 4 Ag (Ag–S–Ag 100°), 8 Sr and 4 Sc. Through its 12 O, Sr1 shares faces with 6 Sr and 8 Sc, and corners with 12 Sr. Through its 4 O and 4 S, Sr2 shares faces with 5 Sr and 4 Sc, edges with 4 Ag, and corners with 8 Ag and 8 Sr. Through its 5 O and 1 S, Sc shares faces with 8 Sr, and corners with 4 Ag and 5 Sc (Sc–O–Sc 166 to 180°).", "The formation energy is relative to fcc Ag, fcc Sr (ferromagnetic in r²SCAN, unlike the real metal; the moments lower that metal by about 8 meV per Sr atom), hcp Sc (ferromagnetic in r²SCAN, unlike the real metal; the moments lower that metal by about 40 meV per Sc atom), O₂ molecules and orthorhombic S₈.", "No moments survive from a start with parallel spins.", "The band gap is direct, at Γ."]}, "run_times": {"relaxation_and_ground_state": ["The learned potential PET-MAD, first guess at the structure, which DFT may not use (14 atoms): 11 s on 4 vCPUs (AMD EPYC).", "r²SCAN single point, 2 runs (14 atoms): 15 s (243 k-points) and 16 s (49 k-points, spin-polarised) on 4 vCPUs (AMD EPYC).", "r²SCAN relaxation (14 atoms, 49 k-points, 5 steps): 16 s on 4 vCPUs (AMD EPYC).", "r²SCAN single point with band energies, 2 runs (14 atoms, 49 k-points): 11 s (bands at 3 k-points) and 21 s (bands at 44 k-points) on 4 vCPUs (AMD EPYC).", "Together these used 6.0 vCPU-minutes."]}}